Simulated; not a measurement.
{"formula": "SrCl2", "space_group": "Fm-3m", "property": "the thermal expansion, the Grüneisen parameter, and the volume and bulk modulus when warm", "method": {"name": "quasi-harmonic phonons, starting from the crystal as relaxed in r²SCAN+rVV10", "program": "The DFT code; the learned potential PET-OMAD; the learned potential PET-MAD; the learned potential PET-OMat", "settings": {"functional": "r2SCAN", "axes": false}, "run_in": "r²SCAN+rVV10", "by_quantity": ["bulk modulus: r²SCAN+rVV10, Reuss's bound at 300 K", "Grüneisen parameter, linear thermal expansion: r²SCAN+rVV10, quasi-harmonic to first order, at 300 K", "heat capacity: r²SCAN+rVV10, quasi-harmonic to first order, at constant pressure, with the electrons' part, if any, at 300 K"], "in_general": "Phonons at a few wavevectors are calculated with the crystal pulled and pushed, after relaxing it in the chosen functional. Grüneisen's relation gives the expansion, at the volume of 0 K. Further anharmonicity and magnetic disorder are left out. For 50 simple crystals at 300 K, PBEsol and r²SCAN were typically 5–10% off measurement, and one time in ten a quarter off (Adachi, 2009; Corruccini and Gniewek, 1961; others). The DFT code gives the forces and stresses. Our own scripts take the compliance and the phonons by finite differences, and sum over the modes. Learned potentials, on structures that they relaxed, usually guide the choice of wavevectors and swelling.", "caveats": ["Learned potentials only chose its wavevectors and screened its stability.", "Here the full approximation takes each frequency as a straight line in the strain. In our test on seven cubic crystals, a fifth to a third of its rise over the first-order value came from that simplification.", "This first-order formula was chosen here over the full quasi-harmonic one because it matched measured expansions better, and this crystal may have been among those compared."]}, "caution": "Some of these results are doubtful; see the notes after them.", "values": {"mean_linear_thermal_expansion_at_300_K_by_r²SCAN+rVV10_in_10⁻⁶/K": 21.6, "mean_linear_thermal_expansion_from_300_to_1000_K_by_r²SCAN+rVV10_in_10⁻⁶/K": null, "mean_Grüneisen_parameter_at_300_K_by_r²SCAN+rVV10": 1.78, "thermal_pressure_coefficient_at_300_K_by_r²SCAN+rVV10_in_MPa/K": 2.51, "Reuss_bulk_modulus_at_300_K_by_r²SCAN+rVV10_in_GPa": "36.6 (and 39.8 at 0 K without vibrations)", "heat_capacity_at_constant_pressure_at_300_K_by_r²SCAN+rVV10_in_J/(K·mol_of_atoms)": 24.8, "volume_at_300_K_with_vibrations_by_r²SCAN+rVV10_in_Å³_per_atom": "28.56 (and 27.97 without them)", "mean_linear_thermal_expansion_at_300_K_in_the_full_quasi-harmonic_approximation_by_r²SCAN+rVV10_in_10⁻⁶/K": 24.5, "share_of_the_positive_part_of_the_expansion_at_300_K_that_modes_with_a_negative_Grüneisen_parameter_cancel_by_r²SCAN+rVV10_in_%": 0}, "structure": {"cell": {"a": 6.95}, "sites": [["Sr", "4a", 0, 0, 0], ["Cl", "8c", 0.25, 0.25, 0.25]], "relaxed_in": "r²SCAN+rVV10", "starting_structure": "a measured one from the Crystallography Open Database"}, "notes_on_the_results": {"notes": ["Thermal expansion, quasi-harmonic to first order, in the DFT code with r²SCAN+rVV10. The phonons are frozen waves at 5 special wavevectors, in supercells of up to 12 atoms, with the crystal pulled and pushed by up to 0.8%. The wavevectors were chosen by the learned potentials PET-OMAD and PET-MAD, which give 25.5 and 23.6 × 10⁻⁶/K for the mean coefficient, on structures that the potentials relaxed and DFT didn't. In our tests such a set typically missed a denser one's mean coefficient by 1%, and one time in ten by 4%.", "At 300 K the mean linear coefficient is 21.6 × 10⁻⁶/K. The mean coefficient is 16.1 at 100 K, 20.5 at 200 K, 22.0 at 400 K, 22.1 at 500 K and 22.3 at 700 K. By 1000 K its mean length has changed by over 1.7%, beyond which this first-order theory isn't trusted. At face value, and if the crystal stays solid, it gives 22.4 at 1000 K, 22.4 at 1300 K and an average of 22.2 from 300 to 1000 K, which isn't counted as a result. The modes and the stiffness are kept as at 0 K, so a real crystal's coefficient usually rises further when hot.", "At 300 K the coefficient is the mean Grüneisen parameter, 1.78, times the heat capacity, 1.41 J/(K cm³), over three times the bulk modulus, 38.7 GPa by Reuss's bound, all at the volume that zero-point motion gives at 0 K. The first two multiply to the thermal pressure coefficient, by which the pressure rises at fixed volume: 2.51 MPa/K. The full quasi-harmonic approximation, which lets the crystal soften as it swells, gives 24.5 × 10⁻⁶/K, and in insulators tends to overshoot. Here the full approximation takes each frequency as a straight line in the strain. In our test on seven cubic crystals, a fifth to a third of its rise over the first-order value came from that simplification.", "The lowest third of the modes, at 82 cm⁻¹ on average and with 57% of their kinetic energy on Sr, have a Grüneisen parameter of 1.63, and add 6.8 × 10⁻⁶/K to the mean coefficient. For the middle third (139 cm⁻¹, 66% on Cl) those are 2.04 and 8.3, and for the highest (194 cm⁻¹, 91% on Cl) 1.66 and 6.5. In our test, a finer set of wavevectors typically moved such a parameter by under 0.1, but by up to 0.4, and a frequency by up to 6%. No mode at these wavevectors has a negative Grüneisen parameter.", "Zero-point motion changes the static crystal's volume by +0.67%, and warming to 300 K by a further +1.44%, which makes 28.56 Å³ per atom. That takes the bulk modulus from the static crystal's 39.8 GPa to 36.6. The heat capacity at 300 K is 24.0 J/(K·mol of atoms) at constant volume, and 24.8 at constant pressure.", "The calculated modes' frequencies follow, in cm⁻¹ at the volume of 0 K, with each one's Grüneisen parameter under an even pressure in brackets. At q = (1/4, 1/4, 1/4), which stands for 12.5% of the zone: 2 × 49 (0.75), 82 (1.90), 2 × 149 (2.45), 178 (1.56), 2 × 180 (1.77), 213 (1.24). At q = (1/2, 0, 0), which stands for 12.5% of the zone: 2 × 45 (1.48), 107 (1.33), 2 × 132 (2.49), 149 (1.93), 2 × 192 (1.79), 224 (1.23). At q = (3/4, 1/4, 1/4), which stands for 37.5% of the zone: 73 (1.19), 88 (1.05), 110 (2.64), 129 (2.35), 130 (2.60), 137 (1.16), 188 (1.93), 189 (1.77), 208 (1.39). At q = (1/2, 1/2, 0), which stands for 25.0% of the zone: 69 (1.80), 72 (1.03), 116 (1.64), 126 (2.15), 155 (1.91), 156 (2.18), 171 (2.19), 186 (1.32), 206 (1.54). At W, which stands for 12.5% of the zone: 86 (1.45), 90 (3.28), 93 (3.19), 2 × 118 (1.02), 2 × 161 (2.17), 202 (1.77), 208 (1.41). Here q is in the reciprocal axes of the conventional cell.", "In DFT the crystal is stable at the wavevectors that were calculated, near the volume that zero-point motion gives it, and hasn't been tested elsewhere. It is stable throughout the zone in the learned potentials PET-OMAD, PET-MAD and PET-OMat, on structures that the potentials relaxed and DFT didn't. Left out are defects, melting and other changes of phase, and any anharmonicity beyond the modes' shift with strain."], "on_the_method": {"caveats": ["The wavevectors were chosen by the learned potentials PET-OMAD and PET-MAD, which give 25.5 and 23.6 × 10⁻⁶/K for the mean coefficient, on structures that the potentials relaxed and DFT didn't. In our tests such a set typically missed a denser one's mean coefficient by 1%, and one time in ten by 4%.", "For the middle third (139 cm⁻¹, 66% on Cl) those are 2.04 and 8.3, and for the highest (194 cm⁻¹, 91% on Cl) 1.66 and 6.5. In our test, a finer set of wavevectors typically moved such a parameter by under 0.1, but by up to 0.4, and a frequency by up to 6%."]}}, "run_times": {"this_calculation": ["The learned potential PET-OMAD, relaxation, and quasi-harmonic phonons in supercells (3-atom unit cell): 31 s on 4 vCPUs (AMD EPYC).", "The learned potential PET-MAD, relaxation, and quasi-harmonic phonons in supercells (3-atom unit cell): 33 s on 4 vCPUs (AMD EPYC).", "The learned potential PET-OMat, relaxation, and quasi-harmonic phonons in supercells (3-atom unit cell): 29 s on 4 vCPUs (AMD EPYC).", "r²SCAN+rVV10 single point, 24 runs: from 5 s (3 atoms, 7×7×7 k-mesh) to 5.7 min (12 atoms, 36 k-points) on 4 vCPUs, summing to 49 min.", "Together these used 3.3 vCPU-hours."]}}